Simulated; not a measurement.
{"formula": "La2Pd6Sn", "space_group": "P-3m1", "property": "relaxed structure and formation energy", "method": {"name": "r²SCAN", "program": "dft", "known_error": "On alloys and other crystals with few anions or none in our tests, it missed measured formation enthalpies by 0.05 eV per atom and volumes by 1.5% on average. Its competing phases and elements may have used any of our builds. Put on one zero, their energies agreed within 0.13 meV per atom in nine of ten, but about one magnetic run in fifty ended in another state."}, "notes": ["A learned potential took the relaxation's first steps, and DFT finished it. No distortion of lower symmetry was looked for, except any that an order of spins or orbitals brings, so the crystal may be unstable against one.", "The values with spin–orbit coupling rest on a further run, with no atom moved. All the others leave it out.", "The hull is built from a list of measured and predicted phases of these elements, in the same method. Most of those were relaxed by a learned potential and then loosely by DFT, which in a few left the potential's cell as it was.", "In our tests the cohesive energies of 22 transition metals missed by 0.4 eV per atom on average, and a compound carries its elements' errors in proportion.", "The states at the Fermi level are averaged over about 0.1 eV.", "The formation energy is relative to double hcp La, fcc Pd (ferromagnetic in r²SCAN, unlike the real metal; the moments lower that metal by about 10 meV per Pd atom) and grey Sn.", "Our list of phases has no other structure of this formula, so none was compared.", "r²SCAN puts grey tin, the reference for Sn, about 0.1 eV per atom too far below white tin, the metal (against the real difference in Mehl et al., arXiv:2010.07168). So a metal's formation energy can be about 0.1 eV too high for each Sn atom, as our fit to measured intermetallics also finds, with a wide scatter. That changes its energy above the hull only where elemental Sn is a competing phase."], "structure": {"cell": {"a": 5.808, "c": 6.166}, "sites": [["La", "2d", "1/3", "2/3", 0.1948], ["Pd", "6i", 0.1742, 0.8258, 0.6784], ["Sn", "1a", 0, 0, 0]], "relaxed_in": "r²SCAN", "before_relaxation": {"source": "a calculated one from the Alexandria database", "space_group": "P-3m1", "cell": {"a": 5.846, "c": 6.211}, "sites": [["La", "2d", "1/3", "2/3", 0.1953], ["Pd", "6i", 0.1743, 0.8257, 0.6789], ["Sn", "1a", 0, 0, 0]]}}, "values": {"formation_energy_eV_per_atom": -0.79, "energy_above_hull_meV_per_atom": 53, "cohesive_energy_eV_per_atom": 4.76, "band_gap_eV": 0.0, "states_at_fermi_level_per_eV_per_atom": 0.69, "unenhanced_sommerfeld_coefficient_mJ_per_K2_per_mol_of_atoms": 1.63, "density_g_per_cm3": 9.54, "volume_Å3_per_atom": 20.01, "magnetic_order": "none", "formation_energy_with_spin_orbit_eV_per_atom": -0.787, "band_gap_with_spin_orbit_eV": 0.0, "states_at_fermi_level_with_spin_orbit_per_eV_per_atom": 0.63, "dimensions_of_bonding": 3, "is_polar": false, "nearest_neighbours_Å": {"Pd–Sn": 2.65, "La–Pd": 3.01}, "neighbours": {"La": "12 Pd (6 at 3.01, 3 at 3.38 and 3 at 3.56 Å) and 3 Sn at 3.56 Å", "Pd": "1 Sn at 2.65 Å, 6 Pd (2 at 2.77, 2 at 2.81 and 2 at 3.04 Å) and 4 La (2 at 3.01, 1 at 3.38 and 1 at 3.56 Å)", "Sn": "6 Pd at 2.65 Å and 6 La at 3.56 Å [distorted icosahedron]"}, "lowest_mixture_of_other_formulas": [{"formula": "La4Pd12Sn", "space_group": "Im-3m", "share_of_atoms": 0.809, "formation_energy_eV_per_atom": -0.85, "structure_is_from": "Alexandria"}, {"formula": "LaPd3Sn2", "space_group": "Pnma", "share_of_atoms": 0.191, "formation_energy_eV_per_atom": -0.813, "structure_is_by_analogy": true}], "energy_above_that_mixture_meV_per_atom": 53}, "notes_on_the_results": {"notes": ["No lower state came from starting with parallel or opposed spins."]}, "run_times": {"relaxation_and_ground_state": ["The learned potential PET-MAD, first guess at the structure, which DFT may not use (9 atoms): 17 s on 4 vCPUs (Intel Xeon).", "r²SCAN single point, 8 runs (9 atoms): from 8 s (180 k-points, light settings) to 24 s (600 k-points) on 4 vCPUs (AMD EPYC), summing to 2.0 min.", "r²SCAN single point, 4 runs (spin-polarised, light settings): from 7 s (18 atoms, 108 k-points) to 10 s (9 atoms, 180 k-points) on 16 vCPUs (AMD EPYC), summing to 37 s.", "r²SCAN relaxation (9 atoms, 288 k-points, 6 steps): 9 s on 16 vCPUs (AMD EPYC).", "r²SCAN single point with band energies (9 atoms, 336 k-points, bands at 189 k-points): 10 s on 16 vCPUs (AMD EPYC).", "r²SCAN single point with density of states (9 atoms, 5×5×5 k-mesh, 10×10×10 k-mesh for the density of states): 18 s on 4 vCPUs (AMD EPYC).", "r²SCAN+SOC single point with density of states (9 atoms, 5×5×5 k-mesh, 10×10×10 k-mesh for the density of states): 21 s on 16 vCPUs (AMD EPYC).", "Together these used 31 vCPU-minutes."]}}